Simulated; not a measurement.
{"formula": "Sr3Mn2IrO9", "space_group": "P-3m1", "property": "magnetic ground state among collinear orders", "method": {"name": "r²SCAN+U (U = 1.7 eV on Mn)", "program": "dft", "known_error": "On oxides and halides with a U in our tests, it told rightly whether a magnet has a net moment or is an antiferromagnet in 158 of 184, missed measured ordered moments by 0.3 μB on average, and gave an order to 10 of 11 that really have none. Its competing phases and elements may have used any of our builds. Put on one zero, their energies agreed within 0.13 meV per atom in nine of ten, but about one magnetic run in fifty ended in another state."}, "notes": ["The moments are spins alone, and a site's is that within a sphere whose radius is about 0.4 of its atom's shortest bond. That holds only a third to three quarters of a 4d or 5d ion's spin.", "A label such as O1 counts that element's sites, in the structure's order.", "The values with spin–orbit coupling rest on a further run, with no atom moved and the spins started along c. All the others leave it out.", "The polarisation is averaged over about 0.1 eV.", "The magnetic orders were compared without spin–orbit coupling, which is strong on Ir, and can change which is lowest."], "caution": "Some of these results are doubtful; see the notes after them.", "structure": {"cell": {"a": 5.53, "c": 6.795}, "sites": [["Sr", "1a", 0, 0, 0], ["Sr", "2d", "1/3", "2/3", 0.3253], ["Mn", "2d", "1/3", "2/3", 0.8424], ["Ir", "1b", 0, 0, 0.5], ["O", "3e", 0.5, 0, 0], ["O", "6i", 0.165, 0.835, 0.6631]], "relaxed_in": "r²SCAN+U (U = 1.7 eV on Mn)", "starting_structure": "a calculated one from the Alexandria database"}, "values": {"magnetic_order": "ferrimagnetic", "kind_of_order_is_decided_in_this_method": false, "net_moment_μB_per_formula_unit": 5.0, "magnetisation_T": 0.32, "site_moments_μB": {"Mn": 3.31, "Ir": -0.96, "O1": -0.06, "O2": -0.15}, "spin_polarisation_at_fermi_level_percent": 100, "whole_band_gap_of_the_insulating_spin_eV": 3.05, "with_spin_orbit": {"sizes_of_spin_moments_μB": {"Mn": 3.29, "Ir": 0.87, "O": 0.11}, "net_spin_moment_μB_per_formula_unit": 5.18}, "without_it_on_the_same_k_points": {"sizes_of_spin_moments_μB": {"Mn": 3.31, "Ir": 0.96, "O": 0.12}, "net_spin_moment_μB_per_formula_unit": 5.0}, "list_of_orders": [{"order": "the ground state's order (spins opposed in none of the Mn–Mn pairs at 3.83 Å and all of the Ir–Mn pairs at 3.95 Å)", "energy_meV_per_magnetic_atom": -42}, {"order": "spins opposed in none of the Mn–Mn pairs at 3.83 Å and half of the Ir–Mn pairs at 3.95 Å", "energy_meV_per_magnetic_atom": -1.2}, {"order": "parallel spins", "energy_meV_per_magnetic_atom": 0}, {"order": "spins opposed in all of the Mn–Mn pairs at 3.83 Å and all of the Ir–Mn pairs at 3.95 Å", "energy_meV_per_magnetic_atom": 233}]}, "ground_state": {"method": "r²SCAN+U", "program": "dft", "energy_above_hull_meV_per_atom": 27}, "notes_on_the_results": {"notes": ["By their coarse meshes of k-points, the list's energies can be several meV off.", "Spins are parallel out to 3.84 Å, and opposed in all of the Ir–Mn pairs at 3.95 Å and in all at 5.49 Å. The pairs that O bridges at over 140° are Mn–O–Mn at 3.84 Å (180°), all parallel; and Ir–O–Mn at 3.95 Å (178°), all opposed.", "This is the lowest state found from 11 collinear starts. The list's distances and energies, per Mn or Ir atom, are from rougher runs with fewer k-points, on the structure relaxed from parallel spins. With the two compared states relaxed and with the full k-points, this state lies 43 meV per Mn or Ir atom below parallel spins. The list leaves out further states, from +25 up.", "The Mn and Ir ions lie on a symmetry axis and, by a rough count from the net moment, may have their d level partly filled, and only parallel spins, which gained nothing by it, were started from a Jahn–Teller distortion that alternates from ion to ion. So r²SCAN+U could have missed a gap that needs such a distortion, or an order of the orbitals or charges.", "The electrons with a U may settle in several states, and this is the lowest that a search found in this cell.", "It is a half-metal, with its gap in the minority spin.", "The crystal comes out as a metal with its U, which suits insulators: a U favours moments, and an order of charges or orbitals that would open a gap can be missed."]}}